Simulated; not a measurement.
{"formula": "Pt2ZnAl", "space_group": "P4/mmm", "property": "plasma frequency and Fermi velocity", "method": {"name": "r²SCAN", "program": "The DFT code and BoltzTraP2 26.3.1", "known_error": "In our tests on 28 metals, its plasma frequencies missed the measured ones by 13% in the median and were mostly too high, most of all in the magnets Fe and FeSn, at 1.7 and 2.6 times the measured."}, "notes": ["BoltzTraP2 interpolated the bands from 315 irreducible k-points. The sums over the Fermi surface are at 300 K, without spin–orbit coupling. The plasma frequency is Drude's, unscreened. All electrons are taken to have one mean free path λ, which isn't calculated. Correlations that make electrons heavier are left out."], "values": {"plasma_frequency_eV": 7.4, "rms_fermi_velocity_1e5_m_per_s": 11.9, "resistivity_times_mean_free_path_1e-16_ohm_m2": 11.3, "lowest_plasma_frequency_eV": 6.17, "highest_plasma_frequency_eV": 9.39, "resistivity_times_mean_free_path_along_best_axis_1e-16_ohm_m2": 7.48, "resistivity_times_mean_free_path_along_worst_axis_1e-16_ohm_m2": 15.2}, "structure": {"cell": {"a": 2.836, "c": 7.088}, "sites": [["Pt", "2g", 0, 0, 0.2621], ["Zn", "1c", 0.5, 0.5, 0], ["Al", "1d", 0.5, 0.5, 0.5]], "relaxed_in": "r²SCAN", "starting_structure": "a calculated one from the Alexandria database"}, "ground_state": {"method": "r²SCAN", "program": "dft", "energy_above_hull_meV_per_atom": 16, "magnetic_order": "none"}, "notes_on_the_results": {"notes": ["The plasma frequency is 6.17 eV in the ab plane and 9.39 along c, with a root mean square of 7.40. On their own k-mesh, these sums have 0.21 states per eV and atom at the Fermi level.", "The resistivity times λ is 15.2 × 10⁻¹⁶ Ω m² in the ab plane and 7.48 along c, with a harmonic mean of 11.3."]}, "run_times": {"this_property": ["r²SCAN single point with band energies, 3 runs (4 atoms, 768 k-points): from 9 s (bands at 135 k-points) to 10 s (bands at 320 k-points) on 4 vCPUs (AMD EPYC), summing to 29 s.", "BoltzTraP2, band interpolation and Boltzmann transport, 2 runs (4 atoms, 6 bands): 9 s (315 irreducible k-points) and 12 s (135 irreducible k-points) on 4 vCPUs (AMD EPYC).", "Together these used 3.3 vCPU-minutes."]}}